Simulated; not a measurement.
{"series": "Ions by the loss of X from AlEt2X, in the gas", "what_changes": "the ligand X", "about": "These values are gathered from the members' own records, and the series may have further members that aren't given here. A pair of members is compared in the methods that have both. The methods disagree on it if two put it in opposite orders, each by more than any stated margin, and it's otherwise too close to tell if one is within that margin. Signs are counted likewise. A percentage is null where the mean size is within the margin. Agreement between methods doesn't show that they're right.", "quantities": [{"quantity": "the threshold at 0 K of dissociative attachment, with the electron on what is lost, in eV", "methods_and_checks": ["A threshold is the least energy that an electron has to bring for the parts at rest, with no barrier or resonance calculated, and a negative one means that the step gives out energy. Single points in PySCF, in a triple-zeta basis with diffuse functions (quadruple zeta for CCSD(T)), on ωB97X-D3(BJ) structures, with a shared spin–orbit shift and, unless the value is vertical, zero-point energy. A member may never have been made. Each ion has the lowest form that any start reached. Other isomers weren't searched for, and may lie lower. Thresholds of attachment aren't checked against measurements."], "members": [{"member": "e⁻ + AlHEt2 → AlEt2 + H⁻ (X = H)", "ωB97M-V": 2.91, "PBE0-D3(BJ)": 2.8, "r²SCAN-D4": 2.75, "B2GP-PLYP-D3(BJ)": 3.0, "CCSD(T)": 2.89}, {"member": "e⁻ + AlEt3 → AlEt2 + C2H5⁻ (X = Et)", "ωB97M-V": 3.6, "PBE0-D3(BJ)": 3.47, "r²SCAN-D4": 3.4, "B2GP-PLYP-D3(BJ)": 3.54, "CCSD(T)": 3.51}, {"member": "e⁻ + AlEt2Cl → AlEt2 + Cl⁻ (X = Cl)", "ωB97M-V": 1.78, "PBE0-D3(BJ)": 1.62, "r²SCAN-D4": 1.63, "B2GP-PLYP-D3(BJ)": 1.71, "CCSD(T)": 1.75}], "agreement": {"margin": 0.05, "all methods": {"on_each_member's_sign": {"agree": 3, "disagree": 0}, "on_each_pair's_order": {"agree": 3, "disagree": 0}}, "PBE0-D3(BJ) against ωB97M-V": {"on_each_member's_sign": {"agree": 3, "disagree": 0}, "on_each_pair's_order": {"agree": 3, "disagree": 0}, "mean_difference": -0.133, "mean_absolute_difference_as_percent_of_the_mean_size": 4.8, "mean_absolute_difference_in_changes_between_members_as_percent_of_their_mean_size": 2.7}, "r²SCAN-D4 against ωB97M-V": {"on_each_member's_sign": {"agree": 3, "disagree": 0}, "on_each_pair's_order": {"agree": 3, "disagree": 0}, "mean_difference": -0.17, "mean_absolute_difference_as_percent_of_the_mean_size": 6.2, "mean_absolute_difference_in_changes_between_members_as_percent_of_their_mean_size": 2.7}, "B2GP-PLYP-D3(BJ) against ωB97M-V": {"on_each_member's_sign": {"agree": 3, "disagree": 0}, "on_each_pair's_order": {"agree": 3, "disagree": 0}, "mean_difference": -0.0133, "mean_absolute_difference_as_percent_of_the_mean_size": 2.7, "mean_absolute_difference_in_changes_between_members_as_percent_of_their_mean_size": 8.8}, "CCSD(T) against ωB97M-V": {"on_each_member's_sign": {"agree": 3, "disagree": 0}, "on_each_pair's_order": {"agree": 3, "disagree": 0}, "mean_difference": -0.0467, "mean_absolute_difference_as_percent_of_the_mean_size": 1.7, "mean_absolute_difference_in_changes_between_members_as_percent_of_their_mean_size": 3.8}}}, {"quantity": "the threshold at 0 K of dissociative ionisation, in eV", "methods_and_checks": ["A threshold is the least energy that an electron has to bring for the parts at rest, with no barrier or resonance calculated, and a negative one means that the step gives out energy. Single points in PySCF, in a triple-zeta basis with diffuse functions (quadruple zeta for CCSD(T)), on ωB97X-D3(BJ) structures, with a shared spin–orbit shift and, unless the value is vertical, zero-point energy. A member may never have been made. Each ion has the lowest form that any start reached. Other isomers weren't searched for, and may lie lower. The check that follows covers only the members that are marked as within it. On 16 measured thresholds of dissociative ionisation (of halomethanes, three hydrides and three carbonyls), ωB97M-V is off by a mean of 0.25 eV (2.1%), which passes the limit of 3% that was set beforehand, as do its trends."], "members": [{"member": "e⁻ + AlHEt2 → AlEt2⁺ + H + 2 e⁻ (X = H)", "ωB97M-V": 9.57, "PBE0-D3(BJ)": 9.46, "r²SCAN-D4": 9.58, "B2GP-PLYP-D3(BJ)": 9.5, "CCSD(T)": 9.68}, {"member": "e⁻ + AlEt3 → AlEt2⁺ + C2H5 + 2 e⁻ (X = Et)", "ωB97M-V": 9.26, "PBE0-D3(BJ)": 9.16, "r²SCAN-D4": 9.11, "B2GP-PLYP-D3(BJ)": 9.18, "CCSD(T)": 9.36}, {"member": "e⁻ + AlEt2Cl → AlEt2⁺ + Cl + 2 e⁻ (X = Cl)", "ωB97M-V": 11.27, "PBE0-D3(BJ)": 11.22, "r²SCAN-D4": 11.35, "B2GP-PLYP-D3(BJ)": 11.21, "CCSD(T)": 11.34}], "agreement": {"margin": 0.05, "all methods": {"on_each_member's_sign": {"agree": 3, "disagree": 0}, "on_each_pair's_order": {"agree": 3, "disagree": 0}}, "PBE0-D3(BJ) against ωB97M-V": {"on_each_member's_sign": {"agree": 3, "disagree": 0}, "on_each_pair's_order": {"agree": 3, "disagree": 0}, "mean_difference": -0.0867, "mean_absolute_difference_as_percent_of_the_mean_size": 0.9, "mean_absolute_difference_in_changes_between_members_as_percent_of_their_mean_size": 3.0}, "r²SCAN-D4 against ωB97M-V": {"on_each_member's_sign": {"agree": 3, "disagree": 0}, "on_each_pair's_order": {"agree": 3, "disagree": 0}, "mean_difference": -0.02, "mean_absolute_difference_as_percent_of_the_mean_size": 0.8, "mean_absolute_difference_in_changes_between_members_as_percent_of_their_mean_size": 11.4}, "B2GP-PLYP-D3(BJ) against ωB97M-V": {"on_each_member's_sign": {"agree": 3, "disagree": 0}, "on_each_pair's_order": {"agree": 3, "disagree": 0}, "mean_difference": -0.07, "mean_absolute_difference_as_percent_of_the_mean_size": 0.7, "mean_absolute_difference_in_changes_between_members_as_percent_of_their_mean_size": 1.0}, "CCSD(T) against ωB97M-V": {"on_each_member's_sign": {"agree": 3, "disagree": 0}, "on_each_pair's_order": {"agree": 3, "disagree": 0}, "mean_difference": 0.0933, "mean_absolute_difference_as_percent_of_the_mean_size": 0.9, "mean_absolute_difference_in_changes_between_members_as_percent_of_their_mean_size": 2.0}}}, {"quantity": "the threshold at 0 K of dissociative attachment, with the electron on what remains, in eV", "methods_and_checks": ["A threshold is the least energy that an electron has to bring for the parts at rest, with no barrier or resonance calculated, and a negative one means that the step gives out energy. Single points in PySCF, in a triple-zeta basis with diffuse functions (quadruple zeta for CCSD(T)), on ωB97X-D3(BJ) structures, with a shared spin–orbit shift and, unless the value is vertical, zero-point energy. A member may never have been made. Each ion has the lowest form that any start reached. Other isomers weren't searched for, and may lie lower. Thresholds of attachment aren't checked against measurements."], "members": [{"member": "e⁻ + AlHEt2 → AlEt2⁻ + H (X = H)", "ωB97M-V": 2.64, "PBE0-D3(BJ)": 2.51, "r²SCAN-D4": 2.59, "B2GP-PLYP-D3(BJ)": 2.61, "CCSD(T)": 2.53}, {"member": "e⁻ + AlEt3 → AlEt2⁻ + C2H5 (X = Et)", "ωB97M-V": 2.32, "PBE0-D3(BJ)": 2.21, "r²SCAN-D4": 2.12, "B2GP-PLYP-D3(BJ)": 2.3, "CCSD(T)": 2.21}, {"member": "e⁻ + AlEt2Cl → AlEt2⁻ + Cl (X = Cl)", "ωB97M-V": 4.33, "PBE0-D3(BJ)": 4.27, "r²SCAN-D4": 4.36, "B2GP-PLYP-D3(BJ)": 4.32, "CCSD(T)": 4.19}], "agreement": {"margin": 0.05, "all methods": {"on_each_member's_sign": {"agree": 3, "disagree": 0}, "on_each_pair's_order": {"agree": 3, "disagree": 0}}, "PBE0-D3(BJ) against ωB97M-V": {"on_each_member's_sign": {"agree": 3, "disagree": 0}, "on_each_pair's_order": {"agree": 3, "disagree": 0}, "mean_difference": -0.1, "mean_absolute_difference_as_percent_of_the_mean_size": 3.2, "mean_absolute_difference_in_changes_between_members_as_percent_of_their_mean_size": 3.5}, "r²SCAN-D4 against ωB97M-V": {"on_each_member's_sign": {"agree": 3, "disagree": 0}, "on_each_pair's_order": {"agree": 3, "disagree": 0}, "mean_difference": -0.0733, "mean_absolute_difference_as_percent_of_the_mean_size": 3.0, "mean_absolute_difference_in_changes_between_members_as_percent_of_their_mean_size": 11.4}, "B2GP-PLYP-D3(BJ) against ωB97M-V": {"on_each_member's_sign": {"agree": 3, "disagree": 0}, "on_each_pair's_order": {"agree": 3, "disagree": 0}, "mean_difference": -0.02, "mean_absolute_difference_as_percent_of_the_mean_size": 0.6, "mean_absolute_difference_in_changes_between_members_as_percent_of_their_mean_size": 1.0}, "CCSD(T) against ωB97M-V": {"on_each_member's_sign": {"agree": 3, "disagree": 0}, "on_each_pair's_order": {"agree": 3, "disagree": 0}, "mean_difference": -0.12, "mean_absolute_difference_as_percent_of_the_mean_size": 3.9, "mean_absolute_difference_in_changes_between_members_as_percent_of_their_mean_size": 1.5}}}]}